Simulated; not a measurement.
{"material": "amorphous Hf₂Nb₂O₉ on GaN", "family": "amorphous insulators on GaN and silicon carbide", "design": {"channel": "GaN", "host": "Hf", "guest": "Nb", "share": 0.5, "nitrogen": 0}, "what": "band alignment of amorphous Hf₂Nb₂O₉ on GaN(0001)", "method": "The line-up is the mean of 10 stacks in r²SCAN, and the insulator's edges are the median of 6 vibrating cells in dielectric-dependent PBE0. All were quenched with the learned potential PET-MAD. The channel's edges are HSE06's, with spin–orbit coupling. The code is our DFT code, but for the channel's lattice and spin–orbit shift and the permittivity, which are VASP's. The interfaces are abrupt, with no interlayer. A stack has a gap if r²SCAN gives it over 0.3 eV at its one k-point. The others are averaged in, and the barriers are unsound if they are the majority. VASP is version 6.6.1, in our patched build r9 for the channel, and our patched build r10 for the permittivity. Stacks and cells of the glass are tested by their structures, with limits of our own, and those that fail are left out of the means. A stack fails if no chain of bonds leads through its insulator, if it holds a molecule of N₂, or if it partly crystallised. A cell of the glass fails for either of the last two reasons, and also counts as partly crystallised if neighbouring cations' bond-order vectors q₆ overlap by over 0.5 on average. One with a bond between two anions is also run in r²SCAN on 2×2×2 k-points, and fails unless it has a gap of at least 0.5 eV there. Any that fail several tests are counted under only one. The method's own check against measurements was made without these tests. In 1 of the 6 cells of the glass that count, the relaxation stopped with a force of over 0.1 eV/Å left. The largest is 0.22 eV/Å. In 5 of the 6 cells of the glass that count, the conduction edge passes over a different number of empty levels in the snapshot than at rest, so its shift with the vibrations is partly a change of level. PET-MAD gives forces in two ways, as the gradient of its energy and by a quicker direct prediction, which needn't agree with it. The glass alone was quenched with the gradient. The stacks, and the glasses in the method's own check against measurements, were quenched with the direct forces. On average, the middles of the stacks' films are 82% as dense as the glass. The optical permittivity is from r²SCAN in VASP.", "check_against_measurements": {"summary": "Barriers for holes were compared with 18 photoemission values from three groups, mostly of simple oxides on GaN. A change of insulator within one group's values was 0.63 eV off, against 1.03 eV for predicting no change, but among the metal oxides alone it was hardly better than predicting no change. Barriers for electrons failed the same check (1.6 eV off, no better than no change), and oxynitrides, the interface's own dipole and the other properties are unchecked.", "properties": {"barrier for holes": {"bar": "missed, with an error in a change of 0.63 eV, where 0.5 was allowed and predicting no change gives 1.03", "least_change_taken_as_resolved": "0.65 eV"}}, "failed": {"barrier for electrons": "an error in a change of 1.63 eV, against a bar of 0.50 and 1.60 for predicting no change"}}, "known_limit": "Against 12 measured cases on GaN and SiC, ten of this method's conduction edges were within about 0.8 eV, as often high as low. MgO's was about 3 eV too low, and that of an oxide of Al and Ti 1.5 eV too high. So a change in the barrier for electrons between insulators was no better than predicting none.", "caveats": ["By our own rule, a cell is partly crystallised if its cations' strongest Bragg peak is over half a perfect crystal's. Glassy ones have 0.15 to 0.4 of it, and some lie between.", "The hybrid's gaps of these glasses can miss those of real films by about 2 eV either way. Silica's is 9.9 eV against a measured 8.9 (Afanas'ev and Stesmans, 2000), and MgO's barriers on GaN are 2.3 eV for holes and 0.1 for electrons, against a measured 1.2 and 2.8 (Supardan and colleagues, 2019)."], "against_photoemission": "This very pair wasn't compared. In the check's HfO₂ on GaN, the barrier for holes is 0.31 eV above the median of 2 series of measurements (whose values span 1.3 eV). This design may miss by another amount.", "percent_of_stacks_with_a_gap": 100.0, "channel_gap_ev": 3.154, "values": {"electron_barrier_ev": 1.092, "hole_barrier_ev": 1.176, "insulator_gap_ev": 5.422, "density_g_cm3": 6.002, "optical_permittivity": 4.048}, "standard_errors_of_sampling": {"electron_barrier_ev": 0.129, "hole_barrier_ev": 0.11, "insulator_gap_ev": 0.12, "density_g_cm3": 0.092, "optical_permittivity": 0.086}, "tests_of_the_structures": {"stacks": {"calculated": 10, "passed": 10}, "cells_of_the_glass": {"calculated": 6, "passed": 6}}, "definitions": "The barrier for holes is the channel's valence edge less the insulator's, and that for electrons is the insulator's conduction edge less the channel's. By our own rule, the glass's valence edge passes over one filled level for every 20 anions, which in oxides usually puts it 0.2 to 0.7 eV under the highest, and with nitrogen can put it further. Its conduction edge passes over up to as many empty levels that are spread over fewer than ten atoms.", "run_times": ["r²SCAN and HSE06 on the channel's crystal in our DFT code (4 atoms): 11 s on 16 vCPUs (Intel Xeon).", "melt and quench of the insulator on the channel with PET-MAD, 10 runs (281 atoms): 867 to 1,239 s each on 16 vCPUs (AMD EPYC, Intel Xeon).", "r²SCAN relaxation of the stack in our DFT code, 10 runs (371 atoms): 460 to 1,117 s each on 16 vCPUs (AMD EPYC, Intel Xeon).", "melt, quench and vibrations of the glass with PET-MAD, on its energy's gradient, 6 runs (104 atoms): 3,554 to 3,708 s each on 4 vCPUs (AMD EPYC).", "r²SCAN relaxation of the glass in our DFT code, 6 runs (104 atoms): 164 to 990 s each on 16 vCPUs (AMD EPYC, Intel Xeon).", "levels of the glass in our DFT code, once with HSE06 and twice with dielectric-dependent PBE0, 6 runs (104 atoms): 339 to 436 s each on 16 vCPUs (AMD EPYC)."]}